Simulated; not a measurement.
{"formula": "Sc8ZnC4", "space_group": "C2/m", "property": "electric field gradients and quadrupole couplings", "method": {"name": "r²SCAN", "program": "dft", "known_error": "In our tests on 74 crystals, none a known magnet or with a U, 83 quadrupole couplings lay typically 10% from the measured ones, but small ones can be far off, and in four salts with nearly degenerate d orbitals Fe's Mössbauer splittings were mostly 1.6 to 3 times too large."}, "notes": ["The gradients are for atoms at rest. Vzz is the tensor's principal value of largest size. A coupling is the size of eQVzz/h, for the isotope's tabulated quadrupole moment Q (Stone, IAEA, INDC(NDS)-0833, 2021). A site's number counts its element's sites in the structure's order.", "The gradients are those of the magnetic state, whose order, uneven filling of the orbitals or slight distortion can give a site a gradient or an asymmetry that the structure's symmetry forbids. Where it makes a site's atoms differ, the largest is given. An NQR line leaves out the hyperfine field of that order, which would split it."], "caution": "Some of these results are doubtful; see the notes after them.", "structure": {"cell": {"a": 16.116, "b": 3.356, "c": 11.146, "beta": 132.57}, "sites": [["Sc", "4i", 0.0429, 0, 0.7261], ["Sc", "4i", 0.3024, 0, 0.9412], ["Sc", "4i", 0.3417, 0, 0.6634], ["Sc", "4i", 0.3592, 0, 0.4027], ["Zn", "2a", 0, 0, 0], ["C", "4i", 0.1486, 0, 0.4663], ["C", "4i", 0.3321, 0, 0.1732]], "relaxed_in": "r²SCAN", "starting_structure": "a calculated one from the Alexandria database"}, "values": {"sites": {"Sc1": {"Vzz_1e21_V_per_m2": -7.01, "asymmetry": 0.92, "Vzz_axis": "towards a neighbouring C", "isotope": "45Sc", "quadrupole_coupling_size_MHz": 37.3, "highest_NQR_line_MHz": 7.27}, "Sc2": {"Vzz_1e21_V_per_m2": -0.35, "asymmetry": 0.94, "Vzz_axis": "at 44° to its shortest bond (to C)", "isotope": "45Sc", "quadrupole_coupling_size_MHz": 1.89, "highest_NQR_line_MHz": 0.366}, "Sc3": {"Vzz_1e21_V_per_m2": -0.78, "asymmetry": 0.75, "Vzz_axis": "along b", "isotope": "45Sc", "quadrupole_coupling_size_MHz": 4.16, "highest_NQR_line_MHz": 0.838}, "Sc4": {"Vzz_1e21_V_per_m2": 7.1, "asymmetry": 0.97, "isotope": "45Sc", "quadrupole_coupling_size_MHz": 37.8, "highest_NQR_line_MHz": 7.27}, "Zn": {"Vzz_1e21_V_per_m2": 3.85, "asymmetry": 0.44, "isotope": "67Zn", "quadrupole_coupling_size_MHz": 11.4, "highest_NQR_line_MHz": 3.29}, "C1": {"Vzz_1e21_V_per_m2": 0.73, "asymmetry": 0.18}, "C2": {"Vzz_1e21_V_per_m2": -0.61, "asymmetry": 0.96}}}, "ground_state": {"method": "r²SCAN", "program": "dft", "energy_above_hull_meV_per_atom": 72, "magnetic_order": "ferromagnetic"}, "notes_on_the_results": {"notes": ["At Zn, C1 and C2, a coarser mesh of k-points may change the gradient by up to a quarter, or by 0.04 × 10²¹ V/m² where it is small.", "Where the asymmetry is near 1, Vzz's sign and axis say little.", "The remaining notes are on the crystal's structure and ground state.", "DFT often gives a metal weak moments that the real one lacks, so this one's may not be real."]}, "run_times": {"this_property": ["r²SCAN single point with electric field gradients, 2 runs (13 atoms, spin-polarised): 52 s (432 k-points) and 1.8 min (960 k-points) on 16 vCPUs (AMD EPYC)."]}}